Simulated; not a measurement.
{"formula": "La4GeTe3", "space_group": "Cmmm", "property": "relaxed structure and formation energy", "method": {"name": "r²SCAN+rVV10", "program": "dft", "known_error": "On compounds with a large volume per atom in our tests, it missed measured formation enthalpies by 0.06 eV per atom and volumes by 1.7% on average. Its competing phases and elements may have used any of our builds. Put on one zero, their energies agreed within 0.13 meV per atom in nine of ten, but about one magnetic run in fifty ended in another state."}, "notes": ["A learned potential took the relaxation's first steps, and DFT finished it. No distortion of lower symmetry was looked for, except any that an order of spins or orbitals brings, so the crystal may be unstable against one.", "The values with spin–orbit coupling rest on a further run, with no atom moved. All the others leave it out.", "The hull is built from a list of measured and predicted phases of these elements, in the same method. Most of those were relaxed by a learned potential and then loosely by DFT, which in a few left the potential's cell as it was.", "The states at the Fermi level are averaged over about 0.1 eV.", "A label such as La1 counts that element's sites, in the structure's order.", "The formation energy is relative to double hcp La, diamond Ge and trigonal Te.", "Our list of phases has no other structure of this formula, so none was compared."], "values": {"formation_energy_eV_per_atom": -1.708, "energy_above_hull_meV_per_atom": 3, "cohesive_energy_eV_per_atom": 5.27, "band_gap_eV": 0.0, "states_at_fermi_level_per_eV_per_atom": 0.42, "unenhanced_sommerfeld_coefficient_mJ_per_K2_per_mol_of_atoms": 0.99, "density_g_per_cm3": 6.33, "volume_Å3_per_atom": 33.16, "magnetic_order": "none", "formation_energy_with_spin_orbit_eV_per_atom": -1.704, "band_gap_with_spin_orbit_eV": 0.0, "states_at_fermi_level_with_spin_orbit_per_eV_per_atom": 0.42, "dimensions_of_bonding": 3, "is_polar": false, "nearest_neighbours_Å": {"La–Ge": 3.06, "La–Te": 3.22}, "neighbours": {"La1": "2 Ge at 3.08 Å and 4 Te (2 at 3.22 and 2 at 3.35 Å)", "La2": "1 Ge at 3.06 Å and 5 Te (4 at 3.22 and 1 at 3.37 Å)", "Ge": "6 La (2 at 3.06 and 4 at 3.08 Å) [octahedron, angles 86 to 94°]", "Te1": "6 La (4 at 3.35 and 2 at 3.37 Å)", "Te2": "6 La at 3.22 Å"}, "lowest_mixture_of_other_formulas": [{"formula": "La3GeTe2", "space_group": "Fddd", "share_of_atoms": 0.5, "formation_energy_eV_per_atom": -1.658, "structure_is_from": "Alexandria"}, {"formula": "La6GeTe5", "space_group": "C2/m", "share_of_atoms": 0.5, "formation_energy_eV_per_atom": -1.763, "structure_is_from": "Alexandria"}], "energy_above_that_mixture_meV_per_atom": 3}, "structure": {"cell": {"a": 9.153, "b": 12.848, "c": 4.512}, "sites": [["La", "4g", 0.2706, 0, 0], ["La", "4j", 0, 0.2621, 0.5], ["Ge", "2c", 0.5, 0, 0.5], ["Te", "2d", 0, 0, 0.5], ["Te", "4e", 0.25, 0.25, 0]], "relaxed_in": "r²SCAN+rVV10", "before_relaxation": {"source": "a calculated one from the Open Quantum Materials Database", "space_group": "Cmmm", "cell": {"a": 9.156, "b": 12.88, "c": 4.529}, "sites": [["La", "4g", 0.2699, 0, 0], ["La", "4j", 0, 0.2617, 0.5], ["Ge", "2c", 0.5, 0, 0.5], ["Te", "2d", 0, 0, 0.5], ["Te", "4e", 0.25, 0.25, 0]]}}, "notes_on_the_results": {"notes": ["Through its 4 Te, La1 shares edges with 5 La, and corners with 10 La (La–Te–La 85 to 180°). Through its 5 Te, La2 shares edges with 8 La, and corners with 9 La (La–Te–La 85 to 180°). That count leaves out Ge.", "The relaxed crystal is itself among the listed phases, one from OQMD.", "No lower state came from starting with parallel spins."]}, "run_times": {"relaxation_and_ground_state": ["The learned potential PET-MAD, first guess at the structure, which DFT may not use (8 atoms): 11 s on 4 vCPUs (Intel Xeon).", "r²SCAN+rVV10 single point, 5 runs (8 atoms): from 6 s (120 k-points, light settings) to 35 s (120 k-points, spin-polarised, light settings) on 4 vCPUs, summing to 96 s.", "r²SCAN+rVV10 relaxation (8 atoms, 128 k-points, 5 steps): 17 s on 4 vCPUs (Intel Xeon 6975P-C).", "r²SCAN+rVV10 single point with band energies (8 atoms, 180 k-points, bands at 166 k-points): 70 s on 4 vCPUs (Intel Xeon Platinum 8488C).", "r²SCAN+rVV10 single point with density of states (8 atoms, 105 k-points, 840-point k-mesh for the density of states): 28 s on 16 vCPUs (Intel Xeon).", "r²SCAN+rVV10+SOC single point with density of states (8 atoms, 105 k-points, 840-point k-mesh for the density of states): 30 s on 16 vCPUs (AMD EPYC).", "Together these used 28 vCPU-minutes."]}}